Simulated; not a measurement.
{"formula": "CaAg3Ni4O12", "space_group": "Im-3", "property": "a calculation that gave no result", "of": {"calculation": "magnetocrystalline anisotropy", "settings": {"functional": "r2SCAN", "self-consistent": false}}, "method": {"name": "magnetocrystalline anisotropy, for the crystal as relaxed in r²SCAN+U (U = 2.4 eV on Ni)", "program": "dft"}, "notes": ["The remaining notes are on the crystal's structure and ground state.", "r²SCAN+U can choose the wrong magnetic order, or give one to a crystal that really has none."], "caution": "The crystal's structure or ground state is in some doubt; see the notes after the results.", "structure": {"cell": {"a": 7.356}, "sites": [["Ag", "6b", 0, 0.5, 0.5], ["Ca", "2a", 0, 0, 0], ["Ni", "8c", 0.25, 0.25, 0.25], ["O", "24g", 0, 0.1826, 0.2977]], "relaxed_in": "r²SCAN+U (U = 2.4 eV on Ni)", "starting_structure": "a calculated one from the Open Quantum Materials Database"}, "ground_state": {"method": "r²SCAN+U", "program": "dft", "energy_above_hull_meV_per_atom": 46, "magnetic_order": "ferromagnetic"}, "notes_on_the_results": {"notes": ["No orbital moments are given, since the spins' response to spin–orbit coupling could not be solved. By its cubic symmetry the crystal has no anisotropy of second order.", "The remaining notes are on the crystal's structure and ground state.", "The crystal comes out as a metal with its U, which suits insulators: a U favours moments, and an order of charges or orbitals that would open a gap can be missed."]}, "run_times": {"this_calculation": ["r²SCAN single point with force-theorem magnetic anisotropy, stopped by an error (20 atoms, 6×6×6 k-mesh, spin-polarised): 36 s on 16 vCPUs (Intel Xeon)."]}}